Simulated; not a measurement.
{"formula": "Sc2Al", "space_group": "P6_3/mmc", "property": "relaxed structure and ground state", "method": {"name": "PBE+D3", "program": "dft", "in_general": "The crystal is relaxed with density functional theory in a plane-wave PAW code, using PBE+D3, with spin. That is PBE, a GGA functional, with the D3(BJ) correction for dispersion forces. DFT starts from a learned potential's guess (PET-MAD or PET-OMat) where that lies near the starting structure, and from the starting structure too where the guess goes far. A few collinear magnetic orders are tried wherever a moment survives, and the relaxation keeps the starting symmetry unless such an order lowers it. All this is at 0 K, for perfectly ordered crystals, without zero-point energy, spin–orbit coupling or a Hubbard U."}, "values": {"volume_Å3_per_atom": 20.45, "density_g_per_cm3": 3.16, "formation_energy_eV_per_atom": -0.359, "band_gap_eV": 0.0, "magnetic_order": "none"}, "structure": {"cell": {"a": 4.834, "c": 6.062}, "sites": [["Sc", "2a", 0, 0, 0], ["Sc", "2c", "1/3", "2/3", 0.25], ["Al", "2d", "1/3", "2/3", 0.75]], "relaxed_in": "PBE+D3", "starting_structure": "a calculated one from the Materials Project", "before_relaxation": {"space_group": "P6_3/mmc", "cell": {"a": 4.893, "c": 6.161}, "sites": [["Sc", "2a", 0, 0, 0], ["Sc", "2c", "1/3", "2/3", 0.25], ["Al", "2d", "1/3", "2/3", 0.75]]}}, "notes_on_the_results": {"notes": ["Relaxed Sc₂Al: space group P6_3/mmc, 6 atoms in the primitive cell, 20.45 Å³ per atom, 3.16 g/cm³", "Neighbours: Sc1 has 8 Sc (2 at 3.03 and 6 at 3.18 Å) and 6 Al at 3.18 Å. Sc2 has 5 Al (3 at 2.79 and 2 at 3.03 Å) and 6 Sc at 3.18 Å. Al has 11 Sc (3 at 2.79, 2 at 3.03 and 6 at 3.18 Å).", "Formation energy: −0.359 eV per atom, from hcp Sc (space group P6_3/mmc) and fcc Al (space group Fm-3m).", "Magnetism: no moments. No lower state came from starting with parallel or opposed spins. The first, coarse run had moments, which died in the relaxation.", "Band gap (PBE+D3): none, so it is a metal. The density of states at the Fermi level, averaged over about 0.1 eV, is 1.34 per eV per atom."]}, "run_times": {"this_calculation": ["PBE+D3 single point, 16 runs: from 4 s (6 atoms, 100 k-points, spin-polarised) to 38 s (12 atoms, 192 k-points, spin-polarised, light settings) on 4 vCPUs (AMD EPYC), summing to 2.8 min.", "PBE+D3 relaxation, 2 runs (6 atoms, 384 k-points, spin-polarised): 12 s (5 steps) and 14 s (6 steps) on 4 vCPUs (AMD EPYC).", "PBE+D3 single point with band energies (6 atoms, 448 k-points, bands at 162 k-points): 14 s on 4 vCPUs (AMD EPYC).", "s-dftd3, D3 dispersion energies at several volumes (6 atoms): 1 s on 4 vCPUs (AMD EPYC).", "Together these used 14 vCPU-minutes."]}}